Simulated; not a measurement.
{"formula": "CaMnCoAs2", "space_group": "Cm", "property": "orbital make-up of the electronic states", "method": {"name": "r²SCAN, with Löwdin's projections of the states", "program": "our DFT code", "known_error": "In our tests on 61 crystals, our DFT code and VASP agreed within 0.05 eV on a centre and 1 point on a share nine times in ten, but another choice of orbitals often changes a share by 10 to 60% of itself, and typically moves a centre by 0.1 eV, or by 0.3 for an early metal's d and 0.7 for a metal's p."}, "notes": ["Our DFT code projects the states on free atoms' orbitals, made orthogonal by Löwdin's method, and our own script averages over energy, so counts and shares are approximate.", "A shell's centre is the mean energy of the middle 80% of its filled states, over all its element's atoms, and its marks are the means around their 10% and 90% points. Its count includes its share of the bonds, so a formally empty shell has one too.", "Energies are from the Fermi level, and states are counted down to −12 eV, or −17 for As 4s and As 4p. A shell may have gaps between its marks, so its centre is a mean and needn't be a level. Weight in a distant band can pull a mark far out, and the centre too.", "Densities of states are of both spins, and are converged to about 5%, except beside narrow peaks and in dips. Those at the Fermi level are averaged over about 0.1 eV, so beside a steep edge they take in its tail.", "The rest of the states lies in shells that aren't named, such as most elements' outer s, or in no orbital, as between the atoms. Most metals' empty p shells aren't projected on, so their neighbours' counts and shares take in part of that weight.", "The empty d shell of Ca is projected on for the shares, and not for the counts.", "The d shell of Ca is wide enough to take in part of the neighbours' states, so its weight at the Fermi level can be too high.", "The remaining notes are on the crystal's structure and ground state.", "r²SCAN puts the magnetic metals Cr, Fe and Co too low in energy beside many of their compounds, so one that has been made can seem unstable, most of all where that element is among its competing phases.", "r²SCAN can give a metal moments that are too large, or that the real one lacks, and can choose the wrong order."], "values": {"filled_shells": {"Mn 3d": {"electrons_per_atom": 5.6, "centre_eV": -3.21, "lower_mark_eV": -4.9, "upper_mark_eV": -1.3}, "Co 3d": {"electrons_per_atom": 7.7, "centre_eV": -2.71, "lower_mark_eV": -4.5, "upper_mark_eV": -1.1}, "As 4s": {"electrons_per_atom": 1.7, "centre_eV": -11.44, "lower_mark_eV": -12.1, "upper_mark_eV": -7.9}, "As 4p": {"electrons_per_atom": 4.4, "centre_eV": -3.32, "lower_mark_eV": -5.2, "upper_mark_eV": -1.1}}, "states_at_the_fermi_level_per_eV_per_atom": 0.32, "mean_states_per_eV_per_atom_in_ranges_from_the_fermi_level": {"−1.5 to 0 eV": 0.54, "−0.3 to 0 eV": 0.25, "0 to 0.3 eV": 0.38, "0 to 1.5 eV": 0.6}, "shares_at_the_fermi_level_percent": {"As 4p": 37, "Co 3d": 31, "Mn 3d": 16, "Ca 3d": 8, "As 4s": 1, "the rest": 7}, "states_at_the_fermi_level_per_eV_per_atom_of_its_element": {"Ca 3d": 0.13, "Mn 3d": 0.26, "Co 3d": 0.5, "As 4s": 0.007, "As 4p": 0.29}}, "structure": {"cell": {"a": 13.043, "b": 3.945, "c": 3.905, "beta": 91.89}, "sites": [["Ca", "2a", 0, 0, 0], ["Mn", "2a", 0.2843, 0, 0.9746], ["Co", "2a", 0.7861, 0, 0.5021], ["As", "2a", 0.4052, 0, 0.4834], ["As", "2a", 0.6736, 0, 0.9953]], "relaxed_in": "r²SCAN", "starting_structure": "a calculated one from the Alexandria database"}, "ground_state": {"method": "r²SCAN", "program": "our DFT code", "energy_above_hull_meV_per_atom": 85, "magnetic_order": "antiferromagnetic"}, "notes_on_the_results": {"notes": ["Within 1.5 eV of the Fermi level the density of states, per eV and atom and averaged over about 0.1 eV, is highest (1.08) at −1.05 eV. Within 1.5 eV of the Fermi level it is lowest (0.16) at −0.35 eV.", "The remaining notes are on the crystal's structure and ground state.", "The crystal's relaxation began in space group I-4m2 with 5 atoms in the primitive cell, and didn't keep that symmetry."]}, "run_times": {"this_property": ["Our DFT code, r²SCAN single point with density of states, 2 runs (10 atoms, 600 k-points, 2,890-point k-mesh for the density of states, spin-polarised): 6.6 to 7.0 min each on 16 vCPUs (AMD EPYC).", "Of these, the runs added for the analysis of the shells (methods run: r²SCAN) used 1.8 vCPU-hours.", "Of these, the runs added for the analysis of the Fermi level (methods run: r²SCAN) used 1.9 vCPU-hours.", "A calculation may also rest on runs that weren't added for it."]}}